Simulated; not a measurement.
{"series": "Core levels after adsorption of SnCl4 on hydroxylated amorphous oxides", "what_changes": "the oxide", "about": "These values are gathered from the members' own records, and the series may have further members that aren't given here. A pair of members is compared in the methods that have both. The methods disagree on it if two put it in opposite orders, each by more than any stated margin, and it's otherwise too close to tell if one is within that margin. Signs are counted likewise. A percentage is null where the mean size is within the margin. Agreement between methods doesn't show that they're right.", "quantities": [{"quantity": "Sn 3d5/2 binding energy from the clean face's vacuum level, in eV", "methods_and_checks": ["Plane-wave PAW DFT in VASP 6.6.1, as the difference of total energies with and without a core hole, corrected on a surface for the hole's periodic images. Each functional takes the same structure, which r²SCAN+rVV10 in our DFT code relaxed, mostly from a learned potential's proposal. Each element's binding energies are tied to one measured line, so the functionals' agreement on their size shows little, and it's their changes between members that test them. The runs have a frozen core, and on our test molecules r²SCAN's 2p shifts of Al, Si, P and S were on average 6 to 7% larger than all-electron PySCF's, by up to 0.6 eV, and some metals' were off by as large a share or more. A small shift whose initial- and final-state parts nearly cancel can be off by a larger one. A member with unlike atoms of an element gives the sort that its note names. Unless the quantity names an element, that atom can be of another element from one member to the next, as the one that binds comes first. Outside metals each face has its own zero, its vacuum level, so a change of binding energy between faces includes that of their potentials, and spectra wouldn't show it as it stands. Members can differ in their site and coverage, and their own records have the known errors."], "members": [{"member": "amorphous Al₂O₃ with 7.2 OH per nm²", "note": "3d5/2 of Sn in SnCl4, bonded to 4 Cl, and to O of the surface; its sort is unchecked against measurements", "r²SCAN": 492.62, "HSE06": 492.73, "PBEsol": 492.27}, {"member": "amorphous HfO₂ with 6.7 OH per nm²", "note": "3d5/2 of Sn in SnCl4, bonded to 4 Cl, and to 2 O of the surface; its sort is unchecked against measurements", "r²SCAN": 491.97, "HSE06": 492.09, "PBEsol": 491.67}], "agreement": {"margin": 0.1, "all methods": {"on_each_member's_sign": {"agree": 2, "disagree": 0}, "on_each_pair's_order": {"agree": 1, "disagree": 0}}, "HSE06 against r²SCAN": {"on_each_member's_sign": {"agree": 2, "disagree": 0}, "on_each_pair's_order": {"agree": 1, "disagree": 0}, "mean_difference": 0.115, "mean_absolute_difference_as_percent_of_the_mean_size": 0.0, "mean_absolute_difference_in_changes_between_members_as_percent_of_their_mean_size": 1.5}, "PBEsol against r²SCAN": {"on_each_member's_sign": {"agree": 2, "disagree": 0}, "on_each_pair's_order": {"agree": 1, "disagree": 0}, "mean_difference": -0.325, "mean_absolute_difference_as_percent_of_the_mean_size": 0.1, "mean_absolute_difference_in_changes_between_members_as_percent_of_their_mean_size": 7.7}}}, {"quantity": "shift from free SnCl4's Sn bonded to 4 Cl, in eV", "methods_and_checks": ["Plane-wave PAW DFT in VASP 6.6.1, as the difference of total energies with and without a core hole, corrected on a surface for the hole's periodic images. Each functional takes the same structure, which r²SCAN+rVV10 in our DFT code relaxed, mostly from a learned potential's proposal. Each element's binding energies are tied to one measured line, so the functionals' agreement on their size shows little, and it's their changes between members that test them. The runs have a frozen core, and on our test molecules r²SCAN's 2p shifts of Al, Si, P and S were on average 6 to 7% larger than all-electron PySCF's, by up to 0.6 eV, and some metals' were off by as large a share or more. A small shift whose initial- and final-state parts nearly cancel can be off by a larger one. A member with unlike atoms of an element gives the sort that its note names. Unless the quantity names an element, that atom can be of another element from one member to the next, as the one that binds comes first. Outside metals each face has its own zero, its vacuum level, so a change of binding energy between faces includes that of their potentials, and spectra wouldn't show it as it stands. Members can differ in their site and coverage, and their own records have the known errors."], "members": [{"member": "amorphous Al₂O₃ with 7.2 OH per nm²", "note": "3d5/2 of Sn in SnCl4, bonded to 4 Cl, and to O of the surface; counted from free SnCl4's Sn bonded to 4 Cl; its sort is unchecked against measurements", "r²SCAN": -2.37, "HSE06": -2.33, "PBEsol": -2.45}, {"member": "amorphous HfO₂ with 6.7 OH per nm²", "note": "3d5/2 of Sn in SnCl4, bonded to 4 Cl, and to 2 O of the surface; counted from free SnCl4's Sn bonded to 4 Cl; its sort is unchecked against measurements", "r²SCAN": -3.03, "HSE06": -2.97, "PBEsol": -3.05}], "agreement": {"margin": 0.1, "all methods": {"on_each_member's_sign": {"agree": 2, "disagree": 0}, "on_each_pair's_order": {"agree": 1, "disagree": 0}}, "HSE06 against r²SCAN": {"on_each_member's_sign": {"agree": 2, "disagree": 0}, "on_each_pair's_order": {"agree": 1, "disagree": 0}, "mean_difference": 0.05, "mean_absolute_difference_as_percent_of_the_mean_size": 1.9, "mean_absolute_difference_in_changes_between_members_as_percent_of_their_mean_size": 3.0}, "PBEsol against r²SCAN": {"on_each_member's_sign": {"agree": 2, "disagree": 0}, "on_each_pair's_order": {"agree": 1, "disagree": 0}, "mean_difference": -0.05, "mean_absolute_difference_as_percent_of_the_mean_size": 1.9, "mean_absolute_difference_in_changes_between_members_as_percent_of_their_mean_size": 9.1}}}, {"quantity": "Cl 2p3/2 binding energy from the clean face's vacuum level, in eV", "methods_and_checks": ["Plane-wave PAW DFT in VASP 6.6.1, as the difference of total energies with and without a core hole, corrected on a surface for the hole's periodic images. Each functional takes the same structure, which r²SCAN+rVV10 in our DFT code relaxed, mostly from a learned potential's proposal. Each element's binding energies are tied to one measured line, so the functionals' agreement on their size shows little, and it's their changes between members that test them. The runs have a frozen core, and on our test molecules r²SCAN's 2p shifts of Al, Si, P and S were on average 6 to 7% larger than all-electron PySCF's, by up to 0.6 eV, and some metals' were off by as large a share or more. A small shift whose initial- and final-state parts nearly cancel can be off by a larger one. A member with unlike atoms of an element gives the sort that its note names. Unless the quantity names an element, that atom can be of another element from one member to the next, as the one that binds comes first. Outside metals each face has its own zero, its vacuum level, so a change of binding energy between faces includes that of their potentials, and spectra wouldn't show it as it stands. Members can differ in their site and coverage, and their own records have the known errors."], "members": [{"member": "amorphous Al₂O₃ with 7.2 OH per nm²", "note": "2p3/2 of Cl in SnCl4, bonded to Sn; the mean of 2 at 203.43 and 2 at 203.88 in r²SCAN; its sort is unchecked against measurements", "r²SCAN": 203.66, "HSE06": 203.66, "PBEsol": 203.63}, {"member": "amorphous HfO₂ with 6.7 OH per nm²", "note": "2p3/2 of Cl in SnCl4, bonded to Sn, and to Hf of the surface; its sort is unchecked against measurements", "r²SCAN": 203.21, "HSE06": 203.23, "PBEsol": 203.19}], "agreement": {"margin": 0.1, "all methods": {"on_each_member's_sign": {"agree": 2, "disagree": 0}, "on_each_pair's_order": {"agree": 1, "disagree": 0}}, "HSE06 against r²SCAN": {"on_each_member's_sign": {"agree": 2, "disagree": 0}, "on_each_pair's_order": {"agree": 1, "disagree": 0}, "mean_difference": 0.01, "mean_absolute_difference_as_percent_of_the_mean_size": 0.0, "mean_absolute_difference_in_changes_between_members_as_percent_of_their_mean_size": 4.4}, "PBEsol against r²SCAN": {"on_each_member's_sign": {"agree": 2, "disagree": 0}, "on_each_pair's_order": {"agree": 1, "disagree": 0}, "mean_difference": -0.025, "mean_absolute_difference_as_percent_of_the_mean_size": 0.0, "mean_absolute_difference_in_changes_between_members_as_percent_of_their_mean_size": 2.2}}}, {"quantity": "shift from free SnCl4's Cl bonded to Sn, in eV", "methods_and_checks": ["Plane-wave PAW DFT in VASP 6.6.1, as the difference of total energies with and without a core hole, corrected on a surface for the hole's periodic images. Each functional takes the same structure, which r²SCAN+rVV10 in our DFT code relaxed, mostly from a learned potential's proposal. Each element's binding energies are tied to one measured line, so the functionals' agreement on their size shows little, and it's their changes between members that test them. The runs have a frozen core, and on our test molecules r²SCAN's 2p shifts of Al, Si, P and S were on average 6 to 7% larger than all-electron PySCF's, by up to 0.6 eV, and some metals' were off by as large a share or more. A small shift whose initial- and final-state parts nearly cancel can be off by a larger one. A member with unlike atoms of an element gives the sort that its note names. Unless the quantity names an element, that atom can be of another element from one member to the next, as the one that binds comes first. Outside metals each face has its own zero, its vacuum level, so a change of binding energy between faces includes that of their potentials, and spectra wouldn't show it as it stands. Members can differ in their site and coverage, and their own records have the known errors."], "members": [{"member": "amorphous Al₂O₃ with 7.2 OH per nm²", "note": "2p3/2 of Cl in SnCl4, bonded to Sn; the mean of 2 at -2.84 and 2 at -2.40 in r²SCAN; counted from free SnCl4's Cl bonded to Sn; its sort is unchecked against measurements", "r²SCAN": -2.62, "HSE06": -2.62, "PBEsol": -2.63}, {"member": "amorphous HfO₂ with 6.7 OH per nm²", "note": "2p3/2 of Cl in SnCl4, bonded to Sn, and to Hf of the surface; counted from free SnCl4's Cl bonded to Sn; its sort is unchecked against measurements", "r²SCAN": -3.07, "HSE06": -3.05, "PBEsol": -3.08}], "agreement": {"margin": 0.1, "all methods": {"on_each_member's_sign": {"agree": 2, "disagree": 0}, "on_each_pair's_order": {"agree": 1, "disagree": 0}}, "HSE06 against r²SCAN": {"on_each_member's_sign": {"agree": 2, "disagree": 0}, "on_each_pair's_order": {"agree": 1, "disagree": 0}, "mean_difference": 0.01, "mean_absolute_difference_as_percent_of_the_mean_size": 0.4, "mean_absolute_difference_in_changes_between_members_as_percent_of_their_mean_size": 4.4}, "PBEsol against r²SCAN": {"on_each_member's_sign": {"agree": 2, "disagree": 0}, "on_each_pair's_order": {"agree": 1, "disagree": 0}, "mean_difference": -0.01, "mean_absolute_difference_as_percent_of_the_mean_size": 0.4, "mean_absolute_difference_in_changes_between_members_as_percent_of_their_mean_size": 0.0}}}, {"quantity": "shift from the substrate's own line, of a surface atom that the species has changed, in eV", "methods_and_checks": ["Plane-wave PAW DFT in VASP 6.6.1, as the difference of total energies with and without a core hole, corrected on a surface for the hole's periodic images. Each functional takes the same structure, which r²SCAN+rVV10 in our DFT code relaxed, mostly from a learned potential's proposal. Each element's binding energies are tied to one measured line, so the functionals' agreement on their size shows little, and it's their changes between members that test them. The runs have a frozen core, and on our test molecules r²SCAN's 2p shifts of Al, Si, P and S were on average 6 to 7% larger than all-electron PySCF's, by up to 0.6 eV, and some metals' were off by as large a share or more. A small shift whose initial- and final-state parts nearly cancel can be off by a larger one. A member with unlike atoms of an element gives the sort that its note names. Unless the quantity names an element, that atom can be of another element from one member to the next, as the one that binds comes first. Outside metals each face has its own zero, its vacuum level, so a change of binding energy between faces includes that of their potentials, and spectra wouldn't show it as it stands. Members can differ in their site and coverage, and their own records have the known errors."], "members": [{"member": "amorphous Al₂O₃ with 7.2 OH per nm²", "note": "1s of surface O bonded to H and Al, and to Sn of the species; its sort is unchecked against measurements", "r²SCAN": 1.49, "HSE06": 1.5, "PBEsol": 1.38}, {"member": "amorphous HfO₂ with 6.7 OH per nm²", "note": "4f7/2 of surface Hf bonded to 6 O, and to Cl of the species; its sort is unchecked against measurements", "r²SCAN": 0.57, "HSE06": 0.6, "PBEsol": 0.51}], "agreement": {"margin": 0.1, "all methods": {"on_each_member's_sign": {"agree": 2, "disagree": 0}, "on_each_pair's_order": {"agree": 1, "disagree": 0}}, "HSE06 against r²SCAN": {"on_each_member's_sign": {"agree": 2, "disagree": 0}, "on_each_pair's_order": {"agree": 1, "disagree": 0}, "mean_difference": 0.02, "mean_absolute_difference_as_percent_of_the_mean_size": 1.9, "mean_absolute_difference_in_changes_between_members_as_percent_of_their_mean_size": 2.2}, "PBEsol against r²SCAN": {"on_each_member's_sign": {"agree": 2, "disagree": 0}, "on_each_pair's_order": {"agree": 1, "disagree": 0}, "mean_difference": -0.085, "mean_absolute_difference_as_percent_of_the_mean_size": 8.3, "mean_absolute_difference_in_changes_between_members_as_percent_of_their_mean_size": 5.4}}}]}